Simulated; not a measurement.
{"formula": "EuGeSbO6", "space_group": "P312", "property": "orbital make-up of the electronic states", "method": {"name": "r²SCAN, with Löwdin's projections of the states", "program": "our DFT code", "known_error": "In our tests on 61 crystals, our DFT code and VASP agreed within 0.05 eV on a centre and 1 point on a share nine times in ten, but another choice of orbitals often changes a share by 10 to 60% of itself, and typically moves a centre by 0.1 eV, or by 0.3 for an early metal's d and 0.7 for a metal's p."}, "notes": ["Our DFT code projects the states on free atoms' orbitals, made orthogonal by Löwdin's method, and our own script averages over energy, so counts and shares are approximate.", "A shell's centre is the mean energy of the middle 80% of its filled states, over all its element's atoms, and its marks are the means around their 10% and 90% points. Its count includes its share of the bonds, so a formally empty shell has one too.", "What a shell has below the lowest energy that is counted, as in the 2s bands of N, O and F, is left out, so its count can be short.", "Energies are from the valence-band top, and states are counted down to −12 eV, or −17 for Ge 4s and Sb 5s. A shell may have gaps between its marks, so its centre is a mean and needn't be a level. Weight in a distant band can pull a mark far out, and the centre too.", "The shares of the highest filled and the lowest empty state are means over any states that are degenerate with them. Those within 0.3 eV can differ, since a flatter band nearby can outweigh that state.", "The rest of the states lies in shells that aren't named, such as most elements' outer s, or in no orbital, as between the atoms. Most metals' empty p shells aren't projected on, so their neighbours' counts and shares take in part of that weight.", "The d shell of Eu is wide enough to take in part of the neighbours' states, so its weight in the filled states can be too high.", "These states are calculated without spin–orbit coupling, which would split Eu 4f and Sb 5p.", "The remaining notes are on the crystal's structure and ground state.", "r²SCAN puts Eu's filled 4f levels too high, which narrows the gap of a compound of divalent Eu or closes it, and its volume can be 5% too small. It also binds trivalent Eu too weakly, by about 0.6 eV for each Eu atom beyond its usual error, in our test against measurement.", "Beside the open 4f shell of trivalent Ce, Eu or Yb, the gap in r²SCAN usually opens at the 4f levels, and was 4 to 8 times too narrow in our tests on five oxides.", "r²SCAN can choose the wrong magnetic order, or give one to a crystal that really has none."], "caution": "The crystal's structure or ground state is in some doubt; see the notes after the results.", "structure": {"cell": {"a": 5.097, "c": 5.025}, "sites": [["Eu", "1a", 0, 0, 0], ["Ge", "1d", "1/3", "2/3", 0.5], ["Sb", "1f", "2/3", "1/3", 0.5], ["O", "6l", 0.0118, 0.3737, 0.7137]], "relaxed_in": "r²SCAN", "starting_structure": "a guess, made by putting other elements into another crystal's structure, and relaxing or resizing it with learned potentials"}, "values": {"filled_shells": {"Eu 5d": {"electrons_per_atom": 1.0, "centre_eV": -2.78, "lower_mark_eV": -5.4, "upper_mark_eV": -1.1}, "Eu 4f": {"electrons_per_atom": 6.2, "centre_eV": -0.92, "lower_mark_eV": -1.7, "upper_mark_eV": -0.2}, "Ge 4s": {"electrons_per_atom": 0.6, "centre_eV": -7.23, "lower_mark_eV": -8.5, "upper_mark_eV": -6.2}, "Ge 4p": {"electrons_per_atom": 0.9, "centre_eV": -4.26, "lower_mark_eV": -5.3, "upper_mark_eV": -2.7}, "Sb 5s": {"electrons_per_atom": 0.7, "centre_eV": -7.69, "lower_mark_eV": -8.6, "upper_mark_eV": -6.2}, "Sb 5p": {"electrons_per_atom": 1.1, "centre_eV": -4.36, "lower_mark_eV": -5.3, "upper_mark_eV": -2.5}, "O 2p": {"electrons_per_atom": 5.0, "centre_eV": -2.28, "lower_mark_eV": -5.5, "upper_mark_eV": -0.6}}, "shares_within_0.3_eV_of_the_valence_band_top_percent": {"Eu 4f": 59, "O 2p": 39, "the rest": 2}, "shares_within_0.3_eV_of_the_conduction_band_bottom_percent": {"Eu 4f": 86, "O 2p": 12, "the rest": 2}, "shares_of_the_highest_filled_state_percent": {"Eu 4f": 49, "O 2p": 49, "the rest": 2}, "shares_of_the_lowest_empty_state_percent": {"Eu 4f": 91, "O 2p": 6, "the rest": 2}, "other_spins_edge_below_the_valence_band_top_eV": 0.34, "other_spins_edge_above_the_conduction_band_bottom_eV": 3.57, "top_and_bottom_have_opposite_spins": false}, "ground_state": {"method": "r²SCAN", "program": "our DFT code", "energy_above_hull_meV_per_atom": 0, "magnetic_order": "ferromagnetic", "kind_of_order_is_decided_in_this_method": false}, "notes_on_the_results": {"notes": ["The remaining notes are on the crystal's structure and ground state.", "Its Eu has a moment of about 6 μB, which marks it as trivalent, or nearly so. The real trivalent ion has no moment in its ground state, since its orbital moment, which is left out here, cancels its spin. r²SCAN also puts its one empty majority-spin 4f level at or just above the Fermi level, which closes any real gap or makes it far too narrow.", "The magnetic order is undecided, since the lowest states are too close to rank with confidence.", "A distortion to a lower symmetry strains the crystal by up to 0.6% and shifts atoms by up to 0.01 Å, which is averaged out in the structure that is given."]}, "run_times": {"this_property": ["Our DFT code, r²SCAN single point with density of states (9 atoms, 294 k-points, 1,859-point k-mesh for the density of states, spin-polarised): 2.2 min on 16 vCPUs (Intel Xeon)."]}}